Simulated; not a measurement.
{"formula": "Sc3ZnC4", "space_group": "Immm", "property": "plasma frequency and Fermi velocity", "method": {"name": "r²SCAN", "program": "The DFT code and BoltzTraP2 26.3.1", "known_error": "In our tests on 28 metals, its plasma frequencies missed the measured ones by 13% in the median and were mostly too high, most of all in the magnets Fe and FeSn, at 1.7 and 2.6 times the measured."}, "notes": ["BoltzTraP2 interpolated the bands from 903 irreducible k-points. The sums over the Fermi surface are at 300 K, without spin–orbit coupling. The plasma frequency is Drude's, unscreened. All electrons are taken to have one mean free path λ, which isn't calculated. Correlations that make electrons heavier are left out."], "structure": {"cell": {"a": 3.395, "b": 4.507, "c": 12.213}, "sites": [["Sc", "2a", 0, 0, 0], ["Sc", "4j", 0.5, 0, 0.3131], ["Zn", "2c", 0.5, 0.5, 0], ["C", "8l", 0, 0.3432, 0.3688]], "relaxed_in": "r²SCAN", "starting_structure": "a calculated one from the Alexandria database"}, "values": {"plasma_frequency_eV": 2.9, "rms_fermi_velocity_1e5_m_per_s": 4.05, "resistivity_times_mean_free_path_1e-16_ohm_m2": 26.2, "lowest_plasma_frequency_eV": 2.66, "highest_plasma_frequency_eV": 3.25, "resistivity_times_mean_free_path_along_best_axis_1e-16_ohm_m2": 23.4, "resistivity_times_mean_free_path_along_worst_axis_1e-16_ohm_m2": 34.4}, "ground_state": {"method": "r²SCAN", "program": "dft", "energy_above_hull_meV_per_atom": 46, "magnetic_order": "none"}, "notes_on_the_results": {"notes": ["The plasma frequency is 3.25 eV along a, 2.77 along c and 2.66 along b, with a root mean square of 2.90. On their own k-mesh, these sums have 0.23 states per eV and atom at the Fermi level.", "The resistivity times λ is 23.4 × 10⁻¹⁶ Ω m² along a, 23.5 along c and 34.4 along b, with a harmonic mean of 26.2."]}, "run_times": {"this_property": ["r²SCAN single point with band energies (8 atoms, 480 k-points, bands at 149 k-points): 15 s on 4 vCPUs (AMD EPYC).", "r²SCAN single point with band energies, 4 runs (8 atoms, 480 k-points): from 8 s (bands at 903 k-points) to 9 s (bands at 320 k-points) on 16 vCPUs (AMD EPYC), summing to 34 s.", "BoltzTraP2, band interpolation and Boltzmann transport, 3 runs (8 atoms, 4 bands): from 4 s (408 irreducible k-points) to 6 s (149 irreducible k-points) on 4 vCPUs (Intel Xeon), summing to 15 s.", "Together these used 11 vCPU-minutes."]}}